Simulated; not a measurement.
{"formula": "Sc2Mn2Si2C", "space_group": "I4/mmm", "property": "relaxed structure and formation energy", "method": {"name": "r²SCAN", "program": "dft", "known_error": "On magnetic metals in our tests, it missed measured formation enthalpies by 0.08 eV per atom and volumes by 2% on average. Its competing phases and elements may have used any of our builds. Put on one zero, their energies agreed within 0.13 meV per atom in nine of ten, but about one magnetic run in fifty ended in another state."}, "notes": ["A learned potential took the relaxation's first steps, and DFT finished it. No distortion of lower symmetry was looked for, except any that an order of spins or orbitals brings, so the crystal may be unstable against one.", "The hull is built from a list of measured and predicted phases of these elements, in the same method. Most of those were relaxed by a learned potential and then loosely by DFT, which in a few left the potential's cell as it was.", "In our tests the cohesive energies of 22 transition metals missed by 0.4 eV per atom on average, and a compound carries its elements' errors in proportion.", "The states at the Fermi level are averaged over about 0.1 eV.", "r²SCAN can give a metal moments that are too large, or that the real one lacks, and can choose the wrong order."], "caution": "Some of these results are doubtful; see the notes after them.", "values": {"formation_energy_eV_per_atom": -0.561, "energy_above_hull_meV_per_atom": 53, "cohesive_energy_eV_per_atom": 5.06, "band_gap_eV": 0.0, "states_at_fermi_level_per_eV_per_atom": 0.52, "unenhanced_sommerfeld_coefficient_mJ_per_K2_per_mol_of_atoms": 1.22, "density_g_per_cm3": 4.25, "volume_Å3_per_atom": 14.96, "magnetic_order": "antiferromagnetic", "kind_of_order_is_decided_in_this_method": true, "net_moment_μB_per_formula_unit": 0.0, "dimensions_of_bonding": 3, "is_polar": false, "nearest_neighbours_Å": {"Mn–C": 1.96, "Sc–C": 2.28, "Mn–Si": 2.61}, "neighbours": {"Sc": "1 C at 2.28 Å, 5 Si at 2.82 Å, 4 Mn at 3.00 Å and 4 Sc at 3.59 Å", "Mn": "2 C at 1.96 Å (180° apart), 4 Si at 2.61 Å, 4 Mn at 2.77 Å and 4 Sc at 3.00 Å", "Si": "4 Mn at 2.61 Å and 5 Sc at 2.82 Å", "C": "4 Mn at 1.96 Å and 2 Sc at 2.28 Å [CMn₄Sc₂ octahedron]"}, "shortest_distances_of_other_pairs_Å": {"Si–Si": 3.47}, "lowest_mixture_of_other_formulas": [{"formula": "ScMn2Si2", "space_group": "I4/mmm", "share_of_atoms": 0.536, "formation_energy_eV_per_atom": -0.58, "structure_is_by_analogy": true}, {"formula": "Sc3MnC4", "space_group": "Immm", "share_of_atoms": 0.286, "formation_energy_eV_per_atom": -0.554, "structure_is_by_analogy": true}, {"formula": "Sc2MnSi2", "space_group": "C2/m", "share_of_atoms": 0.179, "formation_energy_eV_per_atom": -0.754, "structure_is_by_analogy": true}], "energy_above_that_mixture_meV_per_atom": 42}, "structure": {"cell": {"a": 3.915, "c": 13.665}, "sites": [["Sc", "4e", 0, 0, 0.1666], ["Mn", "4c", 0, 0.5, 0], ["Si", "4e", 0, 0, 0.3732], ["C", "2a", 0, 0, 0]], "relaxed_in": "r²SCAN", "before_relaxation": {"source": "a calculated one from the Alexandria database", "space_group": "I4/mmm", "cell": {"a": 3.819, "c": 13.475}, "sites": [["Sc", "4e", 0, 0, 0.17], ["Mn", "4c", 0, 0.5, 0], ["Si", "4e", 0, 0, 0.3825], ["C", "2a", 0, 0, 0]]}}, "notes_on_the_results": {"notes": ["The formation energy is relative to hcp Sc (ferromagnetic in r²SCAN, unlike the real metal; the moments lower that metal by about 40 meV per Sc atom), antiferromagnetic δ-Mn (lower in r²SCAN than its usual form), diamond Si and graphite.", "The crystal lies 53 meV per atom above another structure of this formula, one from OQMD in space group C2/m. That structure has a formation energy of −0.615 eV per atom and 14.1 Å³ per atom, and is listed with 7 atoms in its primitive cell. On its own mesh of k-points, that structure's gap is zero in r²SCAN.", "In its magnetic order, a distortion strains the crystal by up to 0.3% and shifts atoms by up to 0.05 Å, which is averaged out in the structure that is given."]}, "run_times": {"relaxation_and_ground_state": ["The learned potential PET-OMat, first guess at the structure, which DFT may not use (7 atoms): 6 s on 4 vCPUs (AMD EPYC).", "r²SCAN single point, 20 runs: from 4 s (7 atoms, 512 k-points, light settings) to 27 s (7 atoms, 800 k-points, spin-polarised) on 4 vCPUs, summing to 3.5 min.", "r²SCAN single point, 15 runs (spin-polarised): from 6 s (14 atoms, 200 k-points, light settings) to 1.8 min (14 atoms, 512 k-points) on 16 vCPUs, summing to 9.3 min.", "r²SCAN relaxation, 7 runs (spin-polarised): from 11 s (7 atoms, 400 k-points, 5 steps) to 82 s (28 atoms, 100 k-points, 6 steps) on 16 vCPUs, summing to 5.0 min.", "r²SCAN single point with band energies (28 atoms, 256 k-points, bands at 168 k-points, spin-polarised): 2.8 min on 16 vCPUs (Intel Xeon).", "Together these used 4.8 vCPU-hours."]}}